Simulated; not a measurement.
{"formula": "ZnO", "space_group": "P6_3mc", "property": "the electronic and static permittivities, Born charges and optical vibrations at Γ", "method": {"name": "the dielectric response, starting from the crystal as relaxed in BLYP", "program": "our DFT code", "run_in": "BLYP", "as_run": ["Our DFT code calculated the response to a field and the vibrations at Γ by perturbation theory in BLYP, for the relaxed crystal. The k-mesh may be coarse for the vibrations. It wasn't refined further, since a small error in their forces would change the static permittivity by under 4%."], "by_quantity": ["birefringence: BLYP, of the electrons alone, at long wavelengths; in size", "refractive index: BLYP, of the electrons alone, at long wavelengths"], "in_general": "Perturbation theory gives the electronic permittivity and, except in most magnets, the Born charges. Where it can't take the ground state's functional, another stands in. Harmonic vibrations give the ions' part. Against measurements, r²SCAN's electronic permittivity was typically 5% off (HSE06's 2%), at worst 31% high or 66% low, and the top frequency 3%. Across 120 crystals, r²SCAN's static permittivity was typically 4% off below 20, and 21% above. Our DFT code gives the electrons' response and force constants. A repeat uses VASP. Our own scripts take slopes where runs give only forces or Berry phases, impose symmetry and sum rules, find the modes, and apply Gonze and Lee's formulas.", "caveats": ["In our tests r²SCAN's ε∞ was 7% above measurement in GaAs, but 29% in Cu₂O, whose band edge has d states."]}, "notes": ["Our DFT code calculated the response to a field and the vibrations at Γ by perturbation theory in BLYP, for the relaxed crystal. The k-mesh may be coarse for the vibrations. It wasn't refined further, since a small error in their forces would change the static permittivity by under 4%."], "caution": "Some of these results are doubtful; see the notes after them.", "structure": {"cell": {"a": 3.312, "c": 5.358}, "sites": [["Zn", "2b", "1/3", "2/3", 0], ["O", "2b", "1/3", "2/3", 0.3785]], "relaxed_in": "BLYP", "starting_structure": "a measured one from the Crystallography Open Database"}, "values": {"electronic_permittivity": 5.05, "static_permittivity": 11.0, "refractive_index": 2.247, "birefringence": 0.015, "lowest_optical_vibration_at_Γ_in_cm⁻¹": 96, "highest_vibration_at_Γ_without_the_longitudinal_shift_in_cm⁻¹": 498, "highest_vibration_at_Γ_with_the_longitudinal_shift_in_cm⁻¹": 509}, "notes_on_the_results": {"notes": ["Electronic permittivity ε∞, with the ions held: 5.03 in the plane of a and b and 5.09 along c, with a mean of 5.05. Well below the gap and above the vibrations, the mean gives a refractive index of 2.247, and the birefringence is 0.015, with the higher index for a field along c. In BLYP, whose gaps are usually too narrow, the least direct gap is only 0.82 eV, so the index and the figures that follow from it may be too large. In our tests r²SCAN's ε∞ was 7% above measurement in GaAs, but 29% in Cu₂O, whose band edge has d states.", "Born charges in e, as means over directions: Zn +2.16, O −2.16. For a shift and a field along c they are +2.20 and −2.20.", "Static permittivity, with the ions free and the cell held: 10.7 in the plane of a and b and 11.8 along c, with a mean of 11.0. Of the 6.00 that the ions add to the mean, 3.77 comes from the vibration at 349 cm⁻¹ (kinetic energy 80% O and 20% Zn) and 2.23 from that at 329 cm⁻¹ (80% O and 20% Zn). The polar vibrations' mean frequency, weighted by what each adds and taken over inverse squares, is 341 cm⁻¹.", "Optical vibrations at Γ, without the longitudinal shift, in cm⁻¹: 96 (×2), 245, 329*, 349* (×2), 378 (×2), 498. Those marked * are infrared-active. The lowest one's kinetic energy is 87% Zn and 13% O, and the highest one's 99% O. With the field that a long polar wave brings, the highest frequency in any direction is 509 cm⁻¹, and that vibration's kinetic energy is 80% O and 20% Zn."], "on_the_method": {"caveats": ["In BLYP, whose gaps are usually too narrow, the least direct gap is only 0.82 eV, so the index and the figures that follow from it may be too large."]}}, "run_times": {"this_calculation": ["Our DFT code, BLYP DFPT Γ-point phonons, permittivity and Born charges with their ground state (4 atoms, 600 k-points, 1,568-point non-uniform k-mesh for the field's response in a reduced basis): 2.1 min on 4 vCPUs (Intel Xeon)."]}}